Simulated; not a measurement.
{"formula": "InAlP2", "space_group": "I-42d", "property": "the band gap in LAK, TASK, mTASK or HLE17, semilocal stand-ins for a hybrid", "method": {"name": "a meta-GGA made for gaps, starting from the crystal as relaxed in r²SCAN", "program": "VASP 6.6.1", "settings": {"functional": "TASK"}, "run_in": "TASK", "in_general": "Each meta-GGA is self-consistent on the ground state's structure and magnetic order, without spin–orbit coupling. Against measured gaps, our mean signed errors for s–p semiconductors and for insulators over 4.5 eV were: TASK +0.1 and −0.5 eV, mTASK +0.4 and +0.5, LAK −0.2 and −2.4, HLE17 −0.3 and −1.7, and r²SCAN −0.6 and −2.5. All were low for oxides with empty d shells, and TASK averaged −0.7 in oxides and fluorides. VASP gives the levels, and our own scripts find the band edges. Any check in GPAW calls Libxc through a wrapper of our own for LAK and HLE17, and makes some of its PAW files afresh.", "caveats": ["The real crystal is zinc blende with In and Al at random. This is an ordered model of it, of the chalcopyrite type."]}, "values": {"band_gap_in_TASK_in_eV": 2.65, "excess_of_the_least_direct_gap_over_the_band_gap_in_TASK_in_eV": 0}, "structure": {"cell": {"a": 5.691, "c": 11.327}, "sites": [["In", "4a", 0, 0, 0], ["Al", "4b", 0, 0, 0.5], ["P", "8d", 0.2773, 0.25, 0.125]], "relaxed_in": "r²SCAN", "starting_structure": "a calculated one from the Alexandria database"}, "notes_on_the_results": {"notes": ["Band gap in TASK, by VASP, on the structure that r²SCAN gave: 2.65 eV, direct, at Γ.", "Band gap in r²SCAN itself, by our DFT code in the ground state: 2.00 eV, direct, at Γ."]}, "run_times": {"this_calculation": ["VASP, TASK ground state and band-edge search (8 atoms, 75 k-points): 2.7 min on 16 vCPUs (Intel Xeon)."]}}